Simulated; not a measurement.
{"formula": "Sr2Mg17", "space_group": "P6_3/mmc", "property": "shifts of the vibrations at Γ with pressure", "method": {"name": "harmonic modes at Γ, from force constants by perturbation theory in r²SCAN, in cells with 2% less and more volume, with the shape and atoms relaxed", "program": "The DFT code, with our own scripts for the modes and their slopes", "known_error": "In our only test on a metal, Sb, the slope was nearly twice the measured one, while in 14 insulators without moments, half of 62 measured slopes, all under 10 cm⁻¹ per GPa, were met within 0.4."}, "notes": ["A Grüneisen parameter is −d ln ν/d ln V, and a slope is that times the frequency over the bulk modulus, both at zero pressure and 0 K.", "In our tests, two codes' Grüneisen parameters differed by up to 0.15 for lines above 170 cm⁻¹, and mostly by up to 0.4 for those from 90 to 150, and none under 90 was compared. For a line near 90 cm⁻¹ that pressure softens fast, they were −5.9 and −4.4.", "In our tests on 20 non-magnetic metals in r²SCAN, 1.5 times the k-points along each axis changed the highest line's Grüneisen parameter by 3% or less in 18, and by 10 and 14% in the other two.", "The k-points can move a metal's low modes far: in our tests a denser mesh raised one by half in one metal, and made a large imaginary one real in another."], "caution": "Some of these results are doubtful; see the notes after them.", "values": {"highest_mode_slope_cm-1_per_GPa": 13.9, "highest_mode_gruneisen_parameter": 1.5, "least_gruneisen_parameter_of_modes_from_50_cm-1": 0.3, "modes": [{"frequency_cm-1": 59, "symmetry": "B1g", "allowed_in": "neither Raman nor infrared", "gruneisen_parameter": 2.1, "slope_cm-1_per_GPa": 3.6, "kinetic_energy_and_motion": "Sr 99%"}, {"frequency_cm-1": 65, "symmetry": "A2u", "allowed_in": "infrared", "gruneisen_parameter": 1.5, "slope_cm-1_per_GPa": 2.8, "kinetic_energy_and_motion": "Sr 84%, Mg 16%"}, {"frequency_cm-1": 76, "symmetry": "E1u", "allowed_in": "infrared", "gruneisen_parameter": 1.4, "slope_cm-1_per_GPa": 3.0, "kinetic_energy_and_motion": "Sr 66%, Mg 34%"}, {"frequency_cm-1": 78, "symmetry": "E2g", "allowed_in": "Raman", "gruneisen_parameter": 1.2, "slope_cm-1_per_GPa": 2.7, "kinetic_energy_and_motion": "Sr 64%, Mg 36%"}, {"frequency_cm-1": 80, "symmetry": "E2g", "allowed_in": "Raman", "gruneisen_parameter": 1.5, "slope_cm-1_per_GPa": 3.5, "kinetic_energy_and_motion": "Sr 82%, Mg 18%"}, {"frequency_cm-1": 84, "symmetry": "B1g", "allowed_in": "neither Raman nor infrared", "gruneisen_parameter": 1.3, "slope_cm-1_per_GPa": 3.1, "kinetic_energy_and_motion": "Sr 83%, Mg 17%"}, {"frequency_cm-1": 90, "symmetry": "E2u", "allowed_in": "neither Raman nor infrared", "gruneisen_parameter": 1.2, "slope_cm-1_per_GPa": 3.1, "kinetic_energy_and_motion": "Mg 100%"}, {"frequency_cm-1": 99, "symmetry": "B2u", "allowed_in": "neither Raman nor infrared", "gruneisen_parameter": 0.3, "slope_cm-1_per_GPa": 0.8, "kinetic_energy_and_motion": "Mg 100%"}, {"frequency_cm-1": 101, "symmetry": "A2u", "allowed_in": "infrared", "gruneisen_parameter": 1.3, "slope_cm-1_per_GPa": 3.9, "kinetic_energy_and_motion": "Sr 57%, Mg 43%"}, {"frequency_cm-1": 103, "symmetry": "E2g", "allowed_in": "Raman", "gruneisen_parameter": 1.1, "slope_cm-1_per_GPa": 3.2, "kinetic_energy_and_motion": "Mg 68%, Sr 32%"}, {"frequency_cm-1": 105, "symmetry": "E1u", "allowed_in": "infrared", "gruneisen_parameter": 1.4, "slope_cm-1_per_GPa": 4.2, "kinetic_energy_and_motion": "Mg 58%, Sr 42%"}, {"frequency_cm-1": 105, "symmetry": "E1u", "allowed_in": "infrared", "gruneisen_parameter": 1.3, "slope_cm-1_per_GPa": 4.0, "kinetic_energy_and_motion": "Mg 57%, Sr 43%"}, {"frequency_cm-1": 106, "symmetry": "E2u", "allowed_in": "neither Raman nor infrared", "gruneisen_parameter": 1.2, "slope_cm-1_per_GPa": 3.9, "kinetic_energy_and_motion": "Mg 100%"}, {"frequency_cm-1": 108, "symmetry": "A2u", "allowed_in": "infrared", "gruneisen_parameter": 0.6, "slope_cm-1_per_GPa": 1.8, "kinetic_energy_and_motion": "Mg 87%"}, {"frequency_cm-1": 115, "symmetry": "E1g", "allowed_in": "Raman", "gruneisen_parameter": 1.1, "slope_cm-1_per_GPa": 3.5, "kinetic_energy_and_motion": "Mg 100%"}, {"frequency_cm-1": 118, "symmetry": "A2g", "allowed_in": "neither Raman nor infrared", "gruneisen_parameter": 1.1, "slope_cm-1_per_GPa": 3.7, "kinetic_energy_and_motion": "Mg 100%"}, {"frequency_cm-1": 120, "symmetry": "E2g", "allowed_in": "Raman", "gruneisen_parameter": 1.1, "slope_cm-1_per_GPa": 3.9, "kinetic_energy_and_motion": "Mg 96%"}, {"frequency_cm-1": 124, "symmetry": "B1u", "allowed_in": "neither Raman nor infrared", "gruneisen_parameter": 1.3, "slope_cm-1_per_GPa": 4.9, "kinetic_energy_and_motion": "Mg 100%"}, {"frequency_cm-1": 126, "symmetry": "A1g", "allowed_in": "Raman", "gruneisen_parameter": 0.8, "slope_cm-1_per_GPa": 3.1, "kinetic_energy_and_motion": "Mg 100%"}, {"frequency_cm-1": 126, "symmetry": "E1g", "allowed_in": "Raman", "gruneisen_parameter": 1.2, "slope_cm-1_per_GPa": 4.5, "kinetic_energy_and_motion": "Mg 100%"}, {"frequency_cm-1": 129, "symmetry": "E2u", "allowed_in": "neither Raman nor infrared", "gruneisen_parameter": 1.3, "slope_cm-1_per_GPa": 5.0, "kinetic_energy_and_motion": "Mg 100%"}, {"frequency_cm-1": 133, "symmetry": "E1u", "allowed_in": "infrared", "gruneisen_parameter": 1.3, "slope_cm-1_per_GPa": 5.0, "kinetic_energy_and_motion": "Mg 90%"}, {"frequency_cm-1": 133, "symmetry": "B1u", "allowed_in": "neither Raman nor infrared", "gruneisen_parameter": 1.1, "slope_cm-1_per_GPa": 4.1, "kinetic_energy_and_motion": "Mg 100%"}, {"frequency_cm-1": 135, "symmetry": "B2u", "allowed_in": "neither Raman nor infrared", "gruneisen_parameter": 0.9, "slope_cm-1_per_GPa": 3.7, "kinetic_energy_and_motion": "Mg 100%"}, {"frequency_cm-1": 139, "symmetry": "A2u", "allowed_in": "infrared", "gruneisen_parameter": 1.0, "slope_cm-1_per_GPa": 4.0, "kinetic_energy_and_motion": "Mg 86%"}, {"frequency_cm-1": 143, "symmetry": "B1g", "allowed_in": "neither Raman nor infrared", "gruneisen_parameter": 1.2, "slope_cm-1_per_GPa": 4.9, "kinetic_energy_and_motion": "Mg 84%, Sr 16%"}, {"frequency_cm-1": 145, "symmetry": "E2g", "allowed_in": "Raman", "gruneisen_parameter": 1.5, "slope_cm-1_per_GPa": 6.3, "kinetic_energy_and_motion": "Mg 85%"}, {"frequency_cm-1": 147, "symmetry": "A2g", "allowed_in": "neither Raman nor infrared", "gruneisen_parameter": 1.1, "slope_cm-1_per_GPa": 4.8, "kinetic_energy_and_motion": "Mg 100%"}, {"frequency_cm-1": 151, "symmetry": "E1u", "allowed_in": "infrared", "gruneisen_parameter": 1.3, "slope_cm-1_per_GPa": 5.9, "kinetic_energy_and_motion": "Mg 98%"}, {"frequency_cm-1": 152, "symmetry": "E1u", "allowed_in": "infrared", "gruneisen_parameter": 1.0, "slope_cm-1_per_GPa": 4.5, "kinetic_energy_and_motion": "Mg 100%"}, {"frequency_cm-1": 161, "symmetry": "E1g", "allowed_in": "Raman", "gruneisen_parameter": 1.4, "slope_cm-1_per_GPa": 6.8, "kinetic_energy_and_motion": "Mg 100%"}, {"frequency_cm-1": 163, "symmetry": "E2g", "allowed_in": "Raman", "gruneisen_parameter": 1.7, "slope_cm-1_per_GPa": 8.3, "kinetic_energy_and_motion": "Mg 98%"}, {"frequency_cm-1": 164, "symmetry": "B1g", "allowed_in": "neither Raman nor infrared", "gruneisen_parameter": 1.5, "slope_cm-1_per_GPa": 7.4, "kinetic_energy_and_motion": "Mg 100%"}, {"frequency_cm-1": 165, "symmetry": "E1u", "allowed_in": "infrared", "gruneisen_parameter": 1.6, "slope_cm-1_per_GPa": 8.0, "kinetic_energy_and_motion": "Mg 94%"}, {"frequency_cm-1": 168, "symmetry": "E2u", "allowed_in": "neither Raman nor infrared", "gruneisen_parameter": 1.5, "slope_cm-1_per_GPa": 7.2, "kinetic_energy_and_motion": "Mg 100%"}, {"frequency_cm-1": 169, "symmetry": "B2u", "allowed_in": "neither Raman nor infrared", "gruneisen_parameter": 1.3, "slope_cm-1_per_GPa": 6.6, "kinetic_energy_and_motion": "Mg 100%"}, {"frequency_cm-1": 172, "symmetry": "A1u", "allowed_in": "neither Raman nor infrared", "gruneisen_parameter": 1.41, "slope_cm-1_per_GPa": 7.2, "kinetic_energy_and_motion": "Mg 100%"}, {"frequency_cm-1": 174, "symmetry": "A1g", "allowed_in": "Raman", "gruneisen_parameter": 1.45, "slope_cm-1_per_GPa": 7.4, "kinetic_energy_and_motion": "Mg 100%"}, {"frequency_cm-1": 175, "symmetry": "E2u", "allowed_in": "neither Raman nor infrared", "gruneisen_parameter": 1.48, "slope_cm-1_per_GPa": 7.6, "kinetic_energy_and_motion": "Mg 100%"}, {"frequency_cm-1": 176, "symmetry": "E1u", "allowed_in": "infrared", "gruneisen_parameter": 1.47, "slope_cm-1_per_GPa": 7.6, "kinetic_energy_and_motion": "Mg 100%"}, {"frequency_cm-1": 176, "symmetry": "E2g", "allowed_in": "Raman", "gruneisen_parameter": 1.36, "slope_cm-1_per_GPa": 7.1, "kinetic_energy_and_motion": "Mg 99%"}, {"frequency_cm-1": 179, "symmetry": "B2g", "allowed_in": "neither Raman nor infrared", "gruneisen_parameter": 1.28, "slope_cm-1_per_GPa": 6.8, "kinetic_energy_and_motion": "Mg 100%"}, {"frequency_cm-1": 180, "symmetry": "B1g", "allowed_in": "neither Raman nor infrared", "gruneisen_parameter": 1.54, "slope_cm-1_per_GPa": 8.1, "kinetic_energy_and_motion": "Mg 98%"}, {"frequency_cm-1": 183, "symmetry": "A2u", "allowed_in": "infrared", "gruneisen_parameter": 1.44, "slope_cm-1_per_GPa": 7.7, "kinetic_energy_and_motion": "Mg 99%"}, {"frequency_cm-1": 184, "symmetry": "B2u", "allowed_in": "neither Raman nor infrared", "gruneisen_parameter": 1.54, "slope_cm-1_per_GPa": 8.3, "kinetic_energy_and_motion": "Mg 100%"}, {"frequency_cm-1": 185, "symmetry": "A1g", "allowed_in": "Raman", "gruneisen_parameter": 1.7, "slope_cm-1_per_GPa": 9.2, "kinetic_energy_and_motion": "Mg 100%"}, {"frequency_cm-1": 188, "symmetry": "E2u", "allowed_in": "neither Raman nor infrared", "gruneisen_parameter": 1.3, "slope_cm-1_per_GPa": 7.2, "kinetic_energy_and_motion": "Mg 100%"}, {"frequency_cm-1": 190, "symmetry": "A2u", "allowed_in": "infrared", "gruneisen_parameter": 1.42, "slope_cm-1_per_GPa": 7.9, "kinetic_energy_and_motion": "Mg 99%"}, {"frequency_cm-1": 191, "symmetry": "E2g", "allowed_in": "Raman", "gruneisen_parameter": 1.48, "slope_cm-1_per_GPa": 8.3, "kinetic_energy_and_motion": "Mg 99%"}, {"frequency_cm-1": 192, "symmetry": "A2g", "allowed_in": "neither Raman nor infrared", "gruneisen_parameter": 1.44, "slope_cm-1_per_GPa": 8.2, "kinetic_energy_and_motion": "Mg 100%"}, {"frequency_cm-1": 198, "symmetry": "B2u", "allowed_in": "neither Raman nor infrared", "gruneisen_parameter": 1.22, "slope_cm-1_per_GPa": 7.1, "kinetic_energy_and_motion": "Mg 100%"}, {"frequency_cm-1": 200, "symmetry": "E1g", "allowed_in": "Raman", "gruneisen_parameter": 1.35, "slope_cm-1_per_GPa": 8.0, "kinetic_energy_and_motion": "Mg 100%"}, {"frequency_cm-1": 203, "symmetry": "B1u", "allowed_in": "neither Raman nor infrared", "gruneisen_parameter": 1.39, "slope_cm-1_per_GPa": 8.3, "kinetic_energy_and_motion": "Mg 100%"}, {"frequency_cm-1": 203, "symmetry": "B2g", "allowed_in": "neither Raman nor infrared", "gruneisen_parameter": 1.46, "slope_cm-1_per_GPa": 8.7, "kinetic_energy_and_motion": "Mg 100%"}, {"frequency_cm-1": 206, "symmetry": "A1u", "allowed_in": "neither Raman nor infrared", "gruneisen_parameter": 1.27, "slope_cm-1_per_GPa": 7.7, "kinetic_energy_and_motion": "Mg 100%"}, {"frequency_cm-1": 210, "symmetry": "B1g", "allowed_in": "neither Raman nor infrared", "gruneisen_parameter": 1.44, "slope_cm-1_per_GPa": 8.9, "kinetic_energy_and_motion": "Mg 100%"}, {"frequency_cm-1": 217, "symmetry": "E1u", "allowed_in": "infrared", "gruneisen_parameter": 1.34, "slope_cm-1_per_GPa": 8.6, "kinetic_energy_and_motion": "Mg 100%"}, {"frequency_cm-1": 224, "symmetry": "A1g", "allowed_in": "Raman", "gruneisen_parameter": 1.22, "slope_cm-1_per_GPa": 8.1, "kinetic_energy_and_motion": "Mg 100%"}, {"frequency_cm-1": 226, "symmetry": "B2u", "allowed_in": "neither Raman nor infrared", "gruneisen_parameter": 1.3, "slope_cm-1_per_GPa": 8.6, "kinetic_energy_and_motion": "Mg 100%"}, {"frequency_cm-1": 226, "symmetry": "E2g", "allowed_in": "Raman", "gruneisen_parameter": 1.2, "slope_cm-1_per_GPa": 8.0, "kinetic_energy_and_motion": "Mg 100%"}, {"frequency_cm-1": 232, "symmetry": "E1g", "allowed_in": "Raman", "gruneisen_parameter": 1.56, "slope_cm-1_per_GPa": 10.6, "kinetic_energy_and_motion": "Mg 100%"}, {"frequency_cm-1": 233, "symmetry": "E2u", "allowed_in": "neither Raman nor infrared", "gruneisen_parameter": 1.48, "slope_cm-1_per_GPa": 10.1, "kinetic_energy_and_motion": "Mg 100%"}, {"frequency_cm-1": 235, "symmetry": "A1g", "allowed_in": "Raman", "gruneisen_parameter": 1.27, "slope_cm-1_per_GPa": 8.8, "kinetic_energy_and_motion": "Mg 100%"}, {"frequency_cm-1": 236, "symmetry": "E1u", "allowed_in": "infrared", "gruneisen_parameter": 1.43, "slope_cm-1_per_GPa": 10.0, "kinetic_energy_and_motion": "Mg 100%"}, {"frequency_cm-1": 251, "symmetry": "E1u", "allowed_in": "infrared", "gruneisen_parameter": 1.35, "slope_cm-1_per_GPa": 10.0, "kinetic_energy_and_motion": "Mg 100%"}, {"frequency_cm-1": 256, "symmetry": "B2u", "allowed_in": "neither Raman nor infrared", "gruneisen_parameter": 1.31, "slope_cm-1_per_GPa": 9.9, "kinetic_energy_and_motion": "Mg 100%"}, {"frequency_cm-1": 257, "symmetry": "E2g", "allowed_in": "Raman", "gruneisen_parameter": 1.57, "slope_cm-1_per_GPa": 11.9, "kinetic_energy_and_motion": "Mg 100%"}, {"frequency_cm-1": 260, "symmetry": "E1u", "allowed_in": "infrared", "gruneisen_parameter": 1.32, "slope_cm-1_per_GPa": 10.1, "kinetic_energy_and_motion": "Mg 100%"}, {"frequency_cm-1": 265, "symmetry": "E1g", "allowed_in": "Raman", "gruneisen_parameter": 1.59, "slope_cm-1_per_GPa": 12.4, "kinetic_energy_and_motion": "Mg 100%"}, {"frequency_cm-1": 267, "symmetry": "E2u", "allowed_in": "neither Raman nor infrared", "gruneisen_parameter": 1.39, "slope_cm-1_per_GPa": 10.9, "kinetic_energy_and_motion": "Mg 100%"}, {"frequency_cm-1": 275, "symmetry": "A2u", "allowed_in": "infrared", "gruneisen_parameter": 1.44, "slope_cm-1_per_GPa": 11.7, "kinetic_energy_and_motion": "Mg 100%"}, {"frequency_cm-1": 277, "symmetry": "E2u", "allowed_in": "neither Raman nor infrared", "gruneisen_parameter": 1.38, "slope_cm-1_per_GPa": 11.3, "kinetic_energy_and_motion": "Mg 100%"}, {"frequency_cm-1": 302, "symmetry": "B1u", "allowed_in": "neither Raman nor infrared", "gruneisen_parameter": 1.46, "slope_cm-1_per_GPa": 13.0, "kinetic_energy_and_motion": "Mg 100%"}, {"frequency_cm-1": 314, "symmetry": "A1u", "allowed_in": "neither Raman nor infrared", "gruneisen_parameter": 1.5, "slope_cm-1_per_GPa": 13.9, "kinetic_energy_and_motion": "Mg 100%"}], "bulk_modulus_GPa": 34, "percent_change_of_axes_for_1_percent_of_volume": {"a": 0.34, "c": 0.32}}, "structure": {"cell": {"a": 10.482, "c": 10.283}, "sites": [["Sr", "2b", 0, 0, 0.25], ["Sr", "2c", "1/3", "2/3", 0.25], ["Mg", "4f", "1/3", "2/3", 0.6026], ["Mg", "6g", 0.5, 0, 0], ["Mg", "12j", 0.3683, 0.0389, 0.25], ["Mg", "12k", 0.1656, 0.3312, 0.0201]], "relaxed_in": "r²SCAN", "starting_structure": "a measured one from the Crystallography Open Database"}, "ground_state": {"method": "r²SCAN", "program": "dft", "energy_above_hull_meV_per_atom": 0, "magnetic_order": "none"}, "notes_on_the_results": {"notes": ["If it's really a metal, free electrons largely hide the infrared lines.", "A separate calculation of its harmonic spectrum, by frozen waves, found no imaginary mode at its own wavevectors."]}, "run_times": {"this_property": ["r²SCAN relaxation in a fixed cell, 5 runs (38 atoms, 5×5×5 k-mesh): from 33 s to 96 s (both of those: 3 steps) on 16 vCPUs, summing to 5.0 min.", "r²SCAN DFPT Γ-point phonons with their ground state, 3 runs (38 atoms, 5×5×5 k-mesh): 2.1 to 2.8 h each on 32 vCPUs (Intel Xeon), summing to 7.1 h.", "Together these used 229 vCPU-hours."]}}